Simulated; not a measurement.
{"formula": "Sc6GaP2Se3", "space_group": "C2/m", "property": "electric field gradients and quadrupole couplings", "method": {"name": "r²SCAN", "program": "dft", "known_error": "In our tests on 74 crystals, 83 quadrupole couplings of various elements lay typically 10% from the measured ones, and within 25% four times in five, though small ones can be far off."}, "notes": ["The gradients are for atoms at rest. Vzz is the tensor's principal value of largest size. A coupling is the size of eQVzz/h, for the isotope's tabulated quadrupole moment Q (Stone, IAEA, INDC(NDS)-0833, 2021). A site's number counts its element's sites in the structure's order."], "caution": "Some of these results are doubtful; see the notes after them.", "structure": {"cell": {"a": 16.827, "b": 3.779, "c": 7.793, "beta": 104.2}, "sites": [["Sc", "4i", 0.1641, 0, 0.0959], ["Sc", "4i", 0.1729, 0, 0.5703], ["Sc", "4i", 0.4965, 0, 0.7515], ["Ga", "2a", 0, 0, 0], ["P", "4i", 0.3331, 0, 0.6654], ["Se", "2c", 0, 0, 0.5], ["Se", "4i", 0.3322, 0, 0.169]], "relaxed_in": "r²SCAN", "starting_structure": "a calculated one from the Alexandria database"}, "values": {"sites": {"Sc1": {"Vzz_1e21_V_per_m2": -1.39, "asymmetry": 0.13, "isotope": "45Sc", "quadrupole_coupling_size_MHz": 7.37, "highest_NQR_line_MHz": 1.58}, "Sc2": {"Vzz_1e21_V_per_m2": 0.26, "asymmetry": 0.2, "isotope": "45Sc", "quadrupole_coupling_size_MHz": 1.4, "highest_NQR_line_MHz": 0.298}, "Sc3": {"Vzz_1e21_V_per_m2": 1.15, "asymmetry": 0.11, "isotope": "45Sc", "quadrupole_coupling_size_MHz": 6.11, "highest_NQR_line_MHz": 1.31}, "Ga": {"Vzz_1e21_V_per_m2": 6.18, "asymmetry": 0.35, "Vzz_axis": "along b", "isotope": "69Ga", "quadrupole_coupling_size_MHz": 25.6, "highest_NQR_line_MHz": 13.0}, "P": {"Vzz_1e21_V_per_m2": 0.2, "asymmetry": 0.61}, "Se1": {"Vzz_1e21_V_per_m2": 2.23, "asymmetry": 0.75}, "Se2": {"Vzz_1e21_V_per_m2": 1.54, "asymmetry": 0.17}}}, "ground_state": {"method": "r²SCAN", "program": "dft", "energy_above_hull_meV_per_atom": 49, "magnetic_order": "none"}, "notes_on_the_results": {"notes": ["By Löwdin's projections, Ga's p orbital along the axis of Vzz holds 0.85 electrons, and the two across it 0.99 each on average. These counts move charge from anions to cations, so they compare only between sites with like neighbours, and to about 0.03 electron. In our tests an imbalance of under 0.2 electron followed the gradient poorly.", "At Sc1, Sc2, Sc3, P, Se1 and Se2, a coarser mesh of k-points may change the gradient by up to a quarter, or by 0.04 × 10²¹ V/m² where it is small."]}, "run_times": {"this_property": ["r²SCAN single point with electric field gradients, 2 runs (12 atoms): 16 s (450 k-points) and 28 s (864 k-points) on 16 vCPUs (AMD EPYC).", "r²SCAN single point (12 atoms, 450 k-points): 21 s on 16 vCPUs (AMD EPYC).", "Together these used 17 vCPU-minutes."]}}